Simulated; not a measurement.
{"material": "amorphous Hf₈₄Si₁₆ oxynitride with 33% N", "family": "amorphous high-κ oxides", "design": {"base": "Hf", "second": "Si", "second_percent": 16, "third": null, "third_percent": 0, "fourth": null, "fourth_percent": 0, "nitrogen": 33}, "nominal_atomic_percent": {"Hf": 30.92, "N": 20.85, "O": 42.34, "Si": 5.89}, "method": "One cell of this glass, which learned potentials quenched from the melt and DFT then relaxed. One cell's values scatter about the glass's. Springs kept the hot anions from pairing. So fast a quench leaves more disorder than a real glass has, and the composition may really crystallise or unmix. VASP then calculated the cells in r²SCAN+rVV10 at one k-point, without spin. A cell counts as relaxed if no force is over 0.15 eV/Å. A learned potential proposes how the ions follow a strain or a field, and directions in which it slides are pinned. That can leave one cell's modulus a fifth too high. The moduli are Voigt's averages, an upper bound. Neighbours are counted within 1.32 times the cation's usual distance to its three nearest anions, and their means are over the cations. The mean bond length averages each kind of bond's median. The formation energy is from the elements' crystals and molecules, whose runs had their own cutoff and k-meshes, with no correction. The electrons' responses are plain r²SCAN's. The spectrum is of independent electrons on a finer mesh, with the empty bands raised by HSE06's shift. Tauc's line is fitted where α is 30,000 to 200,000 per cm, and no gap is given where it ends well below the cells' lowest transitions. The index is at 633 nm, from ε∞ in a finite field, with that spectrum's dispersion.", "check_against_measurements": {"summary": "Against measurements on dense films and bulk glasses of oxides and oxynitrides, this method's mean error, and its root-mean-square error in a change, were: density 1% low and 5% (45 cases); Young's modulus 18% low and 21% (29 cases); index 1% high and 3% (34 cases); dielectric constant κ 3% low and 37% (76 cases); Tauc gap 13% low and 23% (31 cases, and 1 with no value). Over amorphous materials of all sorts, they were 1% high and 2% for 50 bond lengths, and 1% high and 13% for 53 coordination numbers. No formation energy or thermal conductivity was compared.", "properties": {"density": {"bar": "met", "least_change_taken_as_resolved": "12%"}, "Young's modulus": {"bar": "missed, with an error in a change of 21% (23% among films), against a bar of 11% and 64% for predicting no change", "least_change_taken_as_resolved": "26%"}, "refractive index": {"bar": "missed, with an error in a change of 4.1% among films, against a bar of 3.5% and 19% for predicting no change", "least_change_taken_as_resolved": "7%"}, "dielectric constant κ": {"bar": "missed, with an error in a change of 37% (45% among films), against a bar of 15% and 90% for predicting no change", "least_change_taken_as_resolved": "57%"}, "Tauc gap": {"bar": "missed, with an error in a change of 23%, against a bar of 9% and 39% for predicting no change", "least_change_taken_as_resolved": "26%"}, "mean bond length": {"bar": "missed, with an error in a change of 2.7% among films, against a bar of 2% and 22% for predicting no change", "least_change_taken_as_resolved": "4%"}, "mean coordination number": {"bar": "missed, with an error in a change of 13% (15% among films), against a bar of 10% and 69% for predicting no change", "least_change_taken_as_resolved": "17%"}}}, "atoms_in_the_cell": {"Hf": 32, "N": 22, "O": 43, "Si": 6}, "density_g_per_cm3": 9.073, "mean_coordination": 5.947, "mean_bond_length_angstrom": 2.095, "formation_energy_ev_per_atom": -2.876, "failures": ["It gave no elastic constants. They came out unstable, which this method's noise can cause."], "structure_from_the_learned_potential": {"cubic_cell_side_angstrom": 10.838, "positions_angstrom": {"Hf": [[5.267, 1.445, 6.827], [9.443, 8.126, 5.015], [2.866, 0.696, 9.187], [1.175, 0.599, 6.224], [5.78, 9.932, 9.313], [4.217, 8.549, 6.066], [4.564, 9.476, 1.685], [0.526, 6.273, 10.282], [10.593, 10.669, 10.184], [5.085, 1.722, 1.024], [1.121, 8.483, 7.434], [8.259, 0.598, 1.363], [10.044, 3.37, 1.514], [8.277, 5.316, 3.176], [2.359, 4.074, 0.929], [10.324, 0.253, 3.56], [7.722, 5.166, 10.289], [6.78, 9.924, 4.291], [6.693, 2.629, 4.142], [1.912, 0.607, 1.614], [10.523, 2.809, 9.394], [8.011, 4.34, 7.108], [7.547, 1.943, 9.149], [1.819, 8.822, 4.168], [4.851, 6.267, 4.007], [7.03, 7.563, 7.162], [8.676, 0.114, 6.696], [10.342, 3.254, 4.814], [9.613, 8.523, 1.9], [3.169, 3.464, 4.11], [3.76, 5.524, 7.125], [3.818, 0.417, 4.095]], "N": [[2.395, 9.635, 5.962], [8.64, 7.27, 3.292], [0.37, 7.273, 5.822], [3.041, 1.709, 7.201], [1.5, 0.464, 4.093], [8.408, 4.669, 1.301], [10.693, 10.818, 1.578], [3.828, 4.908, 5.247], [5.483, 10.762, 2.885], [8.441, 10.145, 3.077], [8.757, 3.755, 8.921], [3.918, 0.178, 0.42], [9.338, 1.841, 0.077], [8.836, 9.593, 0.216], [6.804, 2.763, 7.277], [7.915, 9.128, 5.992], [5.6, 5.705, 10.641], [1.509, 3.018, 5.297], [3.921, 3.158, 10.832], [4.792, 2.244, 4.823], [2.874, 9.753, 2.693], [0.257, 4.225, 10.755]], "O": [[5.814, 8.541, 0.065], [2.098, 4.501, 7.622], [10.489, 9.857, 6.239], [1.274, 10.52, 8.244], [3.521, 7.873, 0.346], [8.23, 3.809, 4.954], [4.995, 10.51, 5.673], [5.086, 7.218, 2.107], [10.178, 4.502, 6.442], [1.193, 2.656, 1.962], [7.523, 8.608, 8.873], [8.896, 6.888, 10.298], [0.161, 7.421, 1.024], [2.358, 5.701, 10.71], [10.243, 4.563, 3.311], [6.307, 4.801, 3.632], [4.696, 4.39, 8.454], [6.711, 0.619, 10.754], [6.414, 3.323, 10.245], [4.891, 0.936, 8.819], [10.159, 8.93, 8.961], [3.263, 4.778, 2.583], [10.754, 6.348, 8.258], [10.739, 8.934, 3.596], [10.008, 1.322, 5.549], [6.996, 0.223, 7.944], [7.312, 0.933, 5.232], [5.649, 8.249, 4.458], [5.444, 6.62, 6.241], [1.659, 7.802, 9.33], [2.953, 7.374, 7.223], [1.636, 9.846, 10.833], [9.41, 0.873, 8.558], [3.611, 9.55, 9.118], [0.625, 2.328, 7.648], [6.835, 2.097, 2.211], [1.256, 1.452, 10.292], [7.218, 5.817, 8.223], [9.447, 2.052, 3.077], [5.449, 8.757, 7.672], [3.55, 1.84, 2.524], [8.77, 6.51, 6.296], [3.241, 7.484, 4.447]], "Si": [[4.992, 4.21, 10.016], [10.408, 6.095, 6.722], [2.634, 8.749, 10.162], [5.044, 7.104, 0.482], [8.83, 8.445, 9.798], [1.952, 3.054, 6.967]]}}, "structure_relaxed_by_dft": {"cubic_cell_side_angstrom": 10.796, "positions_angstrom": {"Hf": [[5.267, 1.448, 6.803], [9.417, 8.092, 5.031], [2.871, 0.765, 9.167], [1.178, 0.633, 6.205], [5.728, 9.895, 9.287], [4.204, 8.507, 6.014], [4.628, 9.375, 1.711], [0.549, 6.261, 10.265], [10.557, 10.658, 10.125], [5.103, 1.678, 0.978], [1.165, 8.484, 7.394], [8.252, 0.622, 1.368], [10.025, 3.406, 1.549], [8.215, 5.306, 3.209], [2.387, 4.064, 0.91], [10.272, 0.225, 3.568], [7.675, 5.148, 10.257], [6.759, 9.85, 4.27], [6.65, 2.625, 4.104], [1.908, 0.574, 1.63], [10.499, 2.85, 9.368], [7.988, 4.333, 7.097], [7.542, 1.909, 9.129], [1.805, 8.806, 4.115], [4.72, 6.16, 3.913], [6.978, 7.528, 7.158], [8.62, 0.127, 6.669], [10.286, 3.238, 4.776], [9.537, 8.433, 1.886], [3.05, 3.418, 4.014], [3.767, 5.5, 7.07], [3.857, 0.437, 4.055]], "N": [[2.389, 9.607, 5.932], [8.542, 7.27, 3.316], [0.375, 7.23, 5.861], [3.05, 1.716, 7.196], [1.502, 0.433, 4.034], [8.377, 4.674, 1.318], [10.658, 0.055, 1.582], [3.724, 4.839, 5.205], [5.509, 10.771, 2.85], [8.407, 10.095, 3.052], [8.721, 3.775, 8.921], [3.973, 0.097, 0.394], [9.322, 1.861, 0.064], [8.843, 9.59, 0.207], [6.844, 2.709, 7.263], [7.861, 9.081, 5.979], [5.52, 5.632, 10.542], [1.484, 2.942, 5.316], [3.87, 3.067, 10.712], [4.739, 2.253, 4.794], [2.92, 9.706, 2.67], [0.318, 4.21, 10.764]], "O": [[5.79, 8.453, 0.027], [2.087, 4.514, 7.613], [10.435, 9.827, 6.138], [1.252, 10.527, 8.222], [3.485, 7.864, 0.331], [8.191, 3.79, 4.944], [4.991, 10.474, 5.64], [5.049, 7.151, 2.05], [10.147, 4.456, 6.434], [1.231, 2.835, 2.182], [7.481, 8.578, 8.844], [8.843, 6.902, 10.341], [0.207, 7.382, 1.072], [2.405, 5.685, 10.647], [10.178, 4.61, 3.326], [6.251, 4.745, 3.63], [4.709, 4.277, 8.335], [6.718, 0.581, 10.704], [6.388, 3.272, 10.226], [4.902, 0.958, 8.79], [10.106, 8.911, 8.88], [3.368, 4.821, 2.549], [10.639, 6.231, 8.311], [10.678, 8.852, 3.556], [9.972, 1.333, 5.538], [6.975, 0.199, 7.927], [7.276, 0.931, 5.205], [5.542, 8.233, 4.34], [5.404, 6.599, 6.17], [1.623, 7.8, 9.299], [2.951, 7.343, 7.205], [1.611, 9.832, 0.022], [9.4, 0.898, 8.512], [3.557, 9.549, 9.046], [0.652, 2.314, 7.661], [6.823, 2.113, 2.174], [1.305, 1.491, 10.341], [7.169, 5.796, 8.219], [9.409, 2.056, 3.074], [5.408, 8.724, 7.638], [3.543, 1.841, 2.465], [8.732, 6.475, 6.299], [3.172, 7.428, 4.427]], "Si": [[4.954, 4.122, 9.917], [10.372, 6.049, 6.748], [2.606, 8.755, 10.121], [4.969, 7.032, 0.423], [8.798, 8.439, 9.759], [1.965, 3.06, 6.963]]}}, "run_times": ["melt and quench on the learned potential PET-MAD-S 1.6 (with VASP's single points, to correct its pressure), 6 runs (98 to 103 atoms): 6,963 to 7,642 s each on 4 vCPUs (AMD EPYC).", "r²SCAN+rVV10 relaxation in VASP, 6 runs (98 to 103 atoms): 428 to 1,447 s each on 16 vCPUs (AMD EPYC).", "r²SCAN response to a field in VASP, 4 runs (98 to 103 atoms): 1,510 to 2,138 s each on 16 vCPUs (AMD EPYC).", "r²SCAN+rVV10 force constants in VASP, 4 runs (98 to 103 atoms): 530 to 796 s each on 16 vCPUs (AMD EPYC).", "r²SCAN+rVV10 elastic constants in VASP, 5 runs (98 to 103 atoms): 867 to 1,085 s each on 16 vCPUs (AMD EPYC).", "HSE06 levels in VASP, 4 runs (98 to 103 atoms): 226 to 596 s each on 16 vCPUs (AMD EPYC).", "r²SCAN optical spectrum in VASP, 4 runs (98 to 103 atoms): 541 to 882 s each on 16 vCPUs (AMD EPYC).", "r²SCAN+rVV10 elastic constants in VASP, with no result: 1,143 s on 16 vCPUs (AMD EPYC)."]}